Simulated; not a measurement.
{"formula": "YPO4", "space_group": "I4_1/amd", "property": "the electronic and static permittivities, Born charges and optical vibrations at Γ", "method": {"name": "the dielectric response, starting from the crystal as relaxed in PBE+D3", "program": "our DFT code", "run_in": "PBE+D3", "as_run": ["Our DFT code calculated the response to a field and the vibrations at Γ by perturbation theory in PBE+D3, for the relaxed crystal."], "by_quantity": ["birefringence: PBE+D3, of the electrons alone, at long wavelengths; in size", "refractive index: PBE+D3, of the electrons alone, at long wavelengths"], "in_general": "Perturbation theory gives the electronic permittivity and, except in most magnets, the Born charges. Where it can't take the ground state's functional, another stands in. Harmonic vibrations give the ions' part. Against measurements, r²SCAN's electronic permittivity was typically 5% off (HSE06's 2%), at worst 31% high or 66% low, and the top frequency 3%. Across 120 crystals, r²SCAN's static permittivity was typically 4% off below 20, and 21% above. Our DFT code gives the electrons' response and force constants. A repeat uses VASP. Our own scripts take slopes where runs give only forces or Berry phases, impose symmetry and sum rules, find the modes, and apply Gonze and Lee's formulas."}, "notes": ["Our DFT code calculated the response to a field and the vibrations at Γ by perturbation theory in PBE+D3, for the relaxed crystal."], "structure": {"origin_choice": 2, "cell": {"a": 6.91, "c": 6.04}, "sites": [["Y", "4a", 0, 0.75, 0.125], ["P", "4b", 0, 0.25, 0.375], ["O", "16h", 0, 0.0745, 0.2146]], "relaxed_in": "PBE+D3", "starting_structure": "a measured one from the Crystallography Open Database"}, "values": {"electronic_permittivity": 3.31, "static_permittivity": 9.2, "refractive_index": 1.819, "birefringence": 0.112, "lowest_optical_vibration_at_Γ_in_cm⁻¹": 107, "highest_vibration_at_Γ_without_the_longitudinal_shift_in_cm⁻¹": 1026, "highest_vibration_at_Γ_with_the_longitudinal_shift_in_cm⁻¹": 1150}, "notes_on_the_results": {"notes": ["Electronic permittivity ε∞, with the ions held: 3.17 in the plane of a and b and 3.58 along c, with a mean of 3.31. Well below the gap and above the vibrations, the mean gives a refractive index of 1.819, and the birefringence is 0.112, with the higher index for a field along c.", "Born charges in e, as means over directions: Y +3.96, P +3.72 (principal values +3.37, +3.37 and +4.44), O −1.92 (principal values −2.96, −1.79 and −1.02).", "Static permittivity, with the ions free and the cell held: 8.78 in the plane of a and b and 10.1 along c, with a mean of 9.21. Of the 5.90 that the ions add to the mean, 2.76 comes from the vibration at 215 cm⁻¹ (kinetic energy 47% Y, 42% O and 11% P), 1.79 from that at 290 cm⁻¹ (49% Y and 46% O) and 0.56 from that at 957 cm⁻¹ (59% O and 41% P). The polar vibrations' mean frequency, weighted by what each adds and taken over inverse squares, is 263 cm⁻¹.", "Optical vibrations at Γ, without the longitudinal shift, run from 107 to 1026 cm⁻¹, and number 33. The lowest one's kinetic energy is 100% O, and the highest one's 55% O and 45% P. With the field that a long polar wave brings, the highest frequency in any direction is 1150 cm⁻¹."]}, "run_times": {"this_calculation": ["Our DFT code, PBE+D3 DFPT Γ-point phonons, permittivity and Born charges with their ground state (12 atoms, 4×4×4 k-mesh): 61 s on 4 vCPUs (AMD EPYC)."]}}